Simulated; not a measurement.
{"formula": "SrCoRhGe2", "space_group": "I-4m2", "property": "magnetic ground state among collinear orders", "method": {"name": "r²SCAN", "program": "dft", "known_error": "On metals of V to Ni other than oxides and halides in our tests, it told rightly whether a magnet has a net moment or is an antiferromagnet in 82 of 96, made strong magnets' net moments 14% too large on average, and gave moments to 13 of 22 that have no magnetic order. Its competing phases and elements may have used any of our builds. Put on one zero, their energies agreed within 0.13 meV per atom in nine of ten, but about one magnetic run in fifty ended in another state."}, "notes": ["The moments are spins alone, and a site's is that within a sphere whose radius is about 0.4 of its atom's shortest bond.", "r²SCAN puts the magnetic metals Cr, Fe and Co too low in energy beside many of their compounds, so one that has been made can seem unstable, most of all where that element is among its competing phases.", "Plain r²SCAN's moments in the antiferromagnetic metals that we tested were about right where the measured ones are large, but 1 to 2 μB too high where those are about 2 μB or less. Plain r²SCAN also gives moments, small or large, to many metals that have no magnetic order."], "caution": "Some of these results are doubtful; see the notes after them.", "values": {"magnetic_order": "antiferromagnetic", "kind_of_order_is_decided_in_this_method": true, "net_moment_μB_per_formula_unit": 0.0, "site_moments_μB": {"Co": [0.72, -0.72]}, "list_of_orders": [{"order": "the ground state's order (spins opposed in half of the Co–Co pairs at 4.10 Å)", "energy_meV_per_magnetic_atom": -3.6}, {"order": "no moments", "energy_meV_per_magnetic_atom": 0}]}, "structure": {"cell": {"a": 4.107, "c": 10.884}, "sites": [["Sr", "2a", 0, 0, 0], ["Co", "2c", 0, 0.5, 0.25], ["Rh", "2d", 0, 0.5, 0.75], ["Ge", "4e", 0, 0, 0.3637]], "relaxed_in": "r²SCAN", "starting_structure": "a calculated one from the Open Quantum Materials Database"}, "ground_state": {"method": "r²SCAN", "program": "dft", "energy_above_hull_meV_per_atom": 30}, "notes_on_the_results": {"notes": ["By their coarse meshes of k-points, the list's energies can be several meV off.", "Spins are opposed in half of the Co–Co pairs at 4.11 Å and in all at 5.81 Å. The spins form alternating (101) layers, 3.8 Å apart. Only some starts reach its moments, and DFT often gives such a metal moments that the real one lacks, so this one's may not be real.", "This is the lowest state found from seven collinear starts. The list's distances and energies, per Co, are from rougher runs with fewer k-points, on the structure relaxed from parallel spins. With the two compared states relaxed and with the full k-points, this state lies 4.7 meV per Co below the state without moments."]}}